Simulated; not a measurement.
{"formula": "Li2MgPuO4", "space_group": "I-4m2", "property": "relaxed structure and formation energy", "method": {"name": "r²SCAN", "program": "dft", "known_error": "On compounds of Pa to Cm in our tests, with or without rVV10, it missed over 50 measured formation enthalpies by 0.07 to 0.08 eV per atom and 147 volumes by 2.2% on average."}, "notes": ["A learned potential took the relaxation's first steps, and DFT finished it. No distortion of lower symmetry was looked for, except any that an order of spins or orbitals brings, so the crystal may be unstable against one.", "In our tests the cohesive energies of Th to Cm missed by up to 1 eV per atom.", "The density takes Pu's mass number as 244.", "A label such as Li1 counts that element's sites, in the structure's order.", "The formation energy is relative to bcc Li, hcp Mg, distorted δ-Pu (not its usual form, antiferromagnetic in r²SCAN, unlike the real metal) and O₂ molecules.", "A partly filled 5f shell has several states in r²SCAN, and a calculation can end in one that is up to 0.1 eV per atom above the lowest, with another gap and another ranking of the magnetic orders.", "The moments on plutonium are the spins alone, without the orbital moment, which opposes the spin and is usually as large or larger. The real moments on plutonium, and their order, may be quite different, or they may vanish.", "Plutonium has no stable isotope, so this crystal is radioactive.", "r²SCAN can choose the wrong magnetic order, or give one to a crystal that really has none."], "caution": "Some of these results are doubtful; see the notes after them.", "values": {"formation_energy_eV_per_atom": -2.741, "cohesive_energy_eV_per_atom": 5.17, "band_gap_eV": 1.18, "gap_is_direct": false, "least_direct_gap_eV": 1.2, "density_g_per_cm3": 6.56, "volume_Å3_per_atom": 10.95, "magnetic_order": "ferromagnetic", "kind_of_order_is_decided_in_this_method": true, "net_moment_μB_per_formula_unit": 4.0, "dimensions_of_bonding": 3, "is_polar": false, "nearest_neighbours_Å": {"Mg–O": 2.08, "Pu–O": 2.18, "Li–O": 2.22}, "neighbours": {"Li1": "6 O (4 at 2.22 and 2 at 2.39 Å) [LiO₆ octahedron]", "Li2": "6 O (4 at 2.22 and 2 at 2.29 Å) [LiO₆ octahedron, angles 86 to 94°]", "Mg": "6 O (2 at 2.08 and 4 at 2.22 Å) [MgO₆ octahedron]", "Pu": "6 O (2 at 2.18 and 4 at 2.22 Å) [PuO₆ octahedron, angles 86 to 94°]", "O1": "1 Mg at 2.08 Å, 3 Li (2 at 2.22 and 1 at 2.39 Å) and 2 Pu at 2.22 Å", "O2": "1 Pu at 2.18 Å, 3 Li (2 at 2.22 and 1 at 2.29 Å) and 2 Mg at 2.22 Å"}, "shortest_distances_of_other_pairs_Å": {"Li–Mg": 3.13, "Li–Pu": 3.13, "Li–Li": 3.15, "Mg–Pu": 3.15}}, "structure": {"cell": {"a": 4.43, "c": 8.932}, "sites": [["Li", "2a", 0, 0, 0], ["Li", "2c", 0, 0.5, 0.25], ["Mg", "2b", 0, 0, 0.5], ["Pu", "2d", 0, 0.5, 0.75], ["O", "4e", 0, 0, 0.2671], ["O", "4f", 0, 0.5, 0.5063]], "relaxed_in": "r²SCAN", "before_relaxation": {"source": "a calculated one from the Alexandria database", "space_group": "I-4m2", "cell": {"a": 4.431, "c": 9.092}, "sites": [["Li", "2a", 0, 0, 0], ["Li", "2c", 0, 0.5, 0.25], ["Mg", "2b", 0, 0, 0.5], ["Pu", "2d", 0, 0.5, 0.75], ["O", "4e", 0, 0, 0.2676], ["O", "4f", 0, 0.5, 0.5099]]}}, "notes_on_the_results": {"notes": ["Through its 6 O, Li1 shares edges with 4 Li, 4 Mg and 4 Pu, and corners with 4 Li (Li–O–Li 177°) and 2 Mg. Through its 6 O, Li2 shares edges with 4 Li, 4 Mg and 4 Pu, and corners with 4 Li (Li–O–Li 172°) and 2 Pu. Through its 6 O, Mg shares edges with 8 Li and 4 Pu, and corners with 2 Li and 4 Mg (Mg–O–Mg 177°). Through its 6 O, Pu shares edges with 8 Li and 4 Mg, and corners with 2 Li and 4 Pu (Pu–O–Pu 172°).", "No energy above the hull was calculated in this method.", "An order of the f orbitals shifts atoms by up to 0.03 Å, which is averaged out in the structure that is given.", "Both edges of the gap belong to the majority spin. Its gap is called direct or indirect in the zone of the calculated cell, which is twice as large as the crystal's primitive cell and folds its bands. r²SCAN puts the filled 5f levels of plutonium too high and the empty ones too low, so the real gap may be much wider than r²SCAN's, as it was by 1.5 to 2 eV in our tests of three dioxides.", "The f electrons can settle in several states here, and a plain start needn't reach the lowest. So after a first relaxation and search of the magnetic orders, the DFT code searched for it, on coarse settings and with no symmetry imposed. The r²SCAN structure and order were then found again, starting from that search's orbitals, which may have less symmetry than the structure that is given. A lower state may still exist, as in a larger cell. Each search of the orbitals was also tried with a negligible U, of 10⁻⁶ eV, which can change where it ends. The crystal isn't compared with competing phases, since their orbitals weren't searched in that way. The ground state wasn't run with spin–orbit coupling, since such a run can't be started from chosen orbitals here."]}, "run_times": {"relaxation_and_ground_state": ["The learned potential PET-OMat, first guess at the structure, which DFT may not use (8 atoms): 11 s on 4 vCPUs (AMD EPYC).", "r²SCAN single point, 22 runs (spin-polarised): from 17 s (8 atoms, 200 k-points, light settings) to 24 min (64 atoms, 32 k-points, light settings) on 4 vCPUs (Intel Xeon), summing to 54 min.", "r²SCAN single point, 2 runs (16 atoms, spin-polarised): 18 s (128 k-points, light settings) and 27 s (216 k-points) on 16 vCPUs (Intel Xeon).", "r²SCAN single point (16 atoms, 128 k-points, spin-polarised): 1.9 min on 8 vCPUs (Intel Xeon).", "r²SCAN relaxation, 3 runs (spin-polarised): from 2.2 min (8 atoms, 200 k-points, 6 steps) to 9.5 min (16 atoms, 60 k-points, 13 steps) on 4 vCPUs (Intel Xeon), summing to 19 min.", "r²SCAN relaxation, 3 runs (spin-polarised): from 2.4 min (16 atoms, 512 k-points, 2 steps) to 2.8 h (64 atoms, 128 k-points, 5 steps) on 16 vCPUs (Intel Xeon), summing to 2.9 h.", "r²SCAN search for the lowest filling of the orbitals, 2 runs (16 atoms, 3×3×3 k-mesh, spin-polarised, light settings): 59 to 66 s each on 8 vCPUs (Intel Xeon).", "r²SCAN search for the lowest filling of the orbitals, 4 runs (spin-polarised, light settings): from 74 s to 3.0 min (both of those: 32 atoms, 8 k-points) on 4 vCPUs (Intel Xeon), summing to 8.0 min.", "r²SCAN single point with band energies, 3 runs (16 atoms, 512 k-points, spin-polarised): from 2.8 min (bands at 15 k-points) to 5.2 min (bands at 77 k-points) on 4 vCPUs (Intel Xeon), summing to 11 min.", "Together these used 53 vCPU-hours."]}}